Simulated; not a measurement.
{"step": "Ni(dmap)* → Ni(CH3N(CH3)CHCH(CH3)O)* + H*", "abbreviations": {"dmap": "1-dimethylamino-2-propoxide, C5H12NO"}, "face": "NiSi(111)", "about": "Part of a network of reactions for the thermal atomic layer deposition of NiSi on itself. The slab was cut from the crystal at rev-vdW-DF2's lattice (a = 5.156, b = 3.364, c = 5.600 Å), and is 8.2 Å thick, with its lowest 57% of atoms held and Ni and Si outermost. In rev-vdW-DF2 it had the lowest surface energy, by only 1 to 3%, of 39 endings of 9 low-index faces that aren't polar, each in its smallest cell, at chemical potentials midway between those of the film's equilibria with its two neighbouring solids. In rev-vdW-DF2's tests of this slab with Cl, CO and an adatom, a finer k-mesh than the energies' moved an energy of adsorption by up to 0.01 eV (0.8%), a wider cell (where the site was the same) by 0.009 eV (0.7%), and more held layers by 0.03 eV (2.3%), where the percentages are of those energies' mean size.", "method": "Plane-wave PAW DFT in our DFT code. rev-vdW-DF2 made the structures and vibrations, from starts that learned potentials proposed, and r²SCAN+rVV10, optB88-vdW and RPBE are single points on those structures. optB88-vdW is close kin to rev-vdW-DF2, so their agreement shows little, and RPBE has no dispersion, so it binds large fragments too weakly. A star marks what is adsorbed. Each fragment is alone in its cell on a clean face, where a film that grows is crowded and rough. Energies are electronic, with no zero-point energy unless they say so. The slab is Ni42Si48, with its lowest 51 atoms held, in a cell of 1.16 nm² by 27.5 Å, with a dipole correction. Its k-mesh is 2×2 shifted for structures and 3×3 shifted for energies, which are extrapolated from a Gaussian smearing of 0.2 eV. Each energy had a search for lower electronic states. rev-vdW-DF2's also tested for a magnet, and the other methods have spin only where it found one. Wavenumbers are with the slab held still, so by the reduced mass the stretch of a bond to one of its atoms is too low, by up to about half where that atom is much the lighter. Reactants and products are each at their lowest found, and apart, from runs that aren't among those timed here. Atoms count as bonded within 1.22 times the sum of their covalent radii plus 0.1 Å, and hollows of different stacking aren't told apart.", "search": "The learned potential PET-MAD began 18 scans and 40 guesses with the bonds half made, and refined the lowest, which it also tried at 24 other places. Another learned potential climbed from 32 copies of the lowest tops. DFT tried 2 of the lowest paths, and a lower one may exist. Moves between sites and conformers are taken to be faster than the step. One calculator jumped between all these structures, which is the likely cause of any warning on its trajectory's energy.", "known_errors": ["Against 15 barriers of small molecules on Ru, Rh, Ir and NiAl, derived from measurements (three are those of functionals that match molecular beams, one of them RPBE), the mean absolute error was 0.41 eV (46% of the mean size) in rev-vdW-DF2, 0.50 (55%) in r²SCAN+rVV10, 0.35 (39%) in optB88-vdW and 0.16 (18%) in RPBE. On average rev-vdW-DF2 put the 7 from the gas 0.56 eV (77%) too low, the 5 splittings on the surface 0.29 eV (31%) too low and the 3 recombinations 0.28 eV (22%) too high. In rev-vdW-DF2, 29 differences between them of over 0.2 eV (0.87 on average) were 58% off, and 86% had the right sign. So rev-vdW-DF2 missed our pass mark (0.2 eV and 25%, with differences under 50% off and 85% right in sign). RPBE met it. Trends between faces are barely tested. No measured case had a halogen, a precursor or a large ligand, or was on Mo or a silicide.", "In all 26 whole reactions that were checked against tabulated enthalpies (of metal halides, carbonyls and RuO₄), all four methods put the way from the gaseous precursor to the film too far uphill, by a mean 1.6 to 1.9 eV a molecule (47% to 57% of the mean size). Their spread doesn't show this error, and how it's shared among the steps is unknown.", "A random 162 steps were searched again on PET-MAD alone, about three times as hard and from another seed. In rev-vdW-DF2 its top was over 0.1 eV lower (about 14% of a typical barrier) in 24, and that much higher in 11. Only 10 of the lower ones were converged saddles that lead to the products, and those were at most 0.5 eV lower.", "As a test of the program alone, VASP made r²SCAN+rVV10 single points on the same structures for 1099 steps of smaller fragments without spin. Its barriers differed from our DFT code's by a mean 0.004 eV (0.6% of their mean size), and by at most 0.03."], "outcome": "The top is a saddle that was converged on DFT's forces, with a negative curvature along its mode. DFT relaxations from its two sides gave the structures before and after it. Those could stop at 0.05 eV/Å, so either may be a shelf and no true minimum.", "top_above_the_reactants_eV": {"rev-vdW-DF2": 1.56, "r²SCAN+rVV10": 1.57, "optB88-vdW": 1.66, "RPBE": 1.72, "range": "0.16 eV, 10% of their mean size (0.10 eV without RPBE)"}, "reaction_energy_eV": {"rev-vdW-DF2": 0.21, "r²SCAN+rVV10": 0.14, "optB88-vdW": 0.22, "RPBE": 0.24, "range": "0.10 eV, 49% of their mean size (0.08 eV without RPBE)", "signs": "agree"}, "rates": {"about": "By transition-state theory, at kT/h over the highest in free energy of the top and the two sides, with no tunnelling, diffusion or count of equivalent paths. Where two fragments meet, a constant is per site, and is to be multiplied by both coverages. The adsorbate's atoms vibrate harmonically on a rigid slab, with imaginary modes and those under 50 cm⁻¹ raised to that, which understates the entropy of what is loosely bound.", "°C": [200, 300, 400], "forward": {"rev-vdW-DF2_zero_point_change_to_the_top_eV": -0.17, "rev-vdW-DF2_prefactor_over_the_top_at_300_°C_per_s": "5.3e+12", "log10_rate_constant_per_s": {"rev-vdW-DF2": [-2.1, 0.5, 2.4], "r²SCAN+rVV10": [-2.3, 0.4, 2.3], "optB88-vdW": [-3.3, -0.4, 1.6], "RPBE": [-3.9, -1.0, 1.1], "range": [1.8, 1.5, 1.3], "range_without_RPBE": [1.2, 0.9, 0.8]}}, "backward": {"rev-vdW-DF2_zero_point_change_to_the_top_eV": -0.04, "rev-vdW-DF2_prefactor_over_the_top_at_300_°C_per_s": "5.0e+12", "log10_rate_constant_per_s": {"rev-vdW-DF2": [-1.2, 1.2, 2.9], "r²SCAN+rVV10": [-2.2, 0.4, 2.3], "optB88-vdW": [-2.3, 0.3, 2.2], "RPBE": [-2.7, 0.0, 1.9], "range": [1.5, 1.2, 1.0], "range_without_RPBE": [1.1, 0.9, 0.7]}}}, "in_rev-vdW-DF2": {"apart": {"Ni(dmap)*": "Ni to 2 Ni and 3 Si; O to 1 Si", "Ni(CH3N(CH3)CHCH(CH3)O)*": "Ni to 1 Ni and 3 Si; O to 1 Si", "H*": "H to 1 Si"}, "along_the_path": {"before": {"eV_against_the_top_on_the_structures_mesh": -1.55, "parting_C9–H10_Å": 1.1, "bonded": "Ni to 2 Ni and 3 Si; O to 1 Si"}, "top": {"eV_against_the_top_on_the_structures_mesh": 0.0, "parting_C9–H10_Å": 1.67, "bonded": "Ni to 2 Ni and 3 Si; O to 1 Si; C to 1 Ni; H to 1 Ni"}, "after": {"eV_against_the_top_on_the_structures_mesh": -0.32, "parting_C9–H10_Å": 2.35, "bonded": "Ni to 2 Ni and 3 Si; O to 1 Si; C to 1 Ni; H to 1 Ni and 1 Si"}}, "at_the_top": {"bonds_to_the_slab_Å": {"Ni1–Si(s)": [2.25, 2.27, 2.33], "Ni1–Ni(s)": [2.49, 2.59], "O8–Si(s)": [1.68], "C9–Ni(s)": [2.24], "H10–Ni(s)": [1.52]}, "own_bonds_Å": {"C2–C6": 1.52, "C6–O8": 1.43, "C6–C9": 1.55, "Ni1–N12": 2.01, "C9–N12": 1.51, "N12–C13": 1.48, "N12–C17": 1.49}, "bader_charge_e": -1.03, "bader_charges_e": {"Ni1": -0.11, "C2": 0.03, "C6": 0.51, "O8": -1.32, "C9": 0.12, "N12": -0.91, "C13": 0.29, "C17": 0.29}, "work_function_eV": {"clean": 4.92, "with_it": 3.72}, "d_band_centre_of_the_bonded_atoms_when_clean_eV": -2.1, "largest_move_of_a_slab_atom_Å": 0.2, "wavenumbers_cm-1": "919i 55 74 109 150 163 175 210 224 229 249 266 278 303 314 334 397 435 452 490 508 612 658 789 872 912 948 989 1030 1047 1075 1090 1128 1151 1167 1202 1284 1325 1349 1357 1385 1411 1423 1431 1432 1439 1447 1454 1833 2894 2898 2910 2920 2950 2999 3013 3019 3028 3039 3047", "structure_Å": "Ni1 0.00 0.00 0.48; C2 -2.95 2.25 3.91; H3 -2.23 1.85 4.63; H4 -3.91 1.73 4.06; H5 -3.10 3.32 4.10; C6 -2.49 2.04 2.47; H7 -1.57 2.62 2.28; O8 -3.52 2.58 1.64; C9 -2.22 0.55 2.14; H10 -3.40 -0.03 1.13; H11 -2.85 -0.06 2.81; N12 -0.81 0.04 2.32; C13 -0.86 -1.29 2.98; H14 -1.53 -1.95 2.42; H15 -1.22 -1.18 4.02; H16 0.15 -1.73 2.97; C17 0.10 0.92 3.12; H18 -0.30 1.09 4.14; H19 1.06 0.40 3.19; H20 0.26 1.88 2.61; Ni(s) 1.27 1.00 -1.41; Si(s) -0.75 1.90 -0.62; Si(s) -1.09 -1.77 -0.35; Ni(s) -2.51 0.29 -0.06; Si(s) 2.13 -0.69 0.12; Si(s) -3.20 2.58 -0.01"}}, "run_times": ["a search for a fragment's poses with the learned potential PET-MAD (110 atoms): 758 s on 16 vCPUs (Intel Xeon).", "a search for a step's saddles with the learned potential PET-MAD (110 atoms): 1,726 s on 16 vCPUs (Intel Xeon).", "rev-vdW-DF2 search for a saddle and its ends in our DFT code, with the learned potential PET-MAD choosing the steps (110 atoms): 653 s on 16 vCPUs (AMD EPYC).", "rev-vdW-DF2 relaxation of a slab in our DFT code (90 atoms): 40 s on 16 vCPUs (AMD EPYC).", "rev-vdW-DF2 single point on a slab in our DFT code, with a search for lower electronic states, 3 runs (90 to 110 atoms): 25 to 306 s each on 16 vCPUs (AMD EPYC).", "r²SCAN+rVV10 single point on a slab in our DFT code, with a search for lower electronic states, 2 runs (90 to 110 atoms): 171 to 195 s each on 16 vCPUs (AMD EPYC).", "optB88-vdW single point on a slab in our DFT code, with a search for lower electronic states, 2 runs (90 to 110 atoms): 38 to 251 s each on 16 vCPUs (AMD EPYC, Intel Xeon).", "RPBE single point on a slab in our DFT code, with a search for lower electronic states, 2 runs (90 to 110 atoms): 40 to 52 s each on 16 vCPUs (AMD EPYC).", "searches for saddles and their ends with a learned potential, and not DFT (110 atoms): 9 s on one shared H100.", "rev-vdW-DF2 force constants of an adsorbate by finite differences in our DFT code, 4 runs (110 atoms): 512 to 825 s each on 16 vCPUs (AMD EPYC)."]}